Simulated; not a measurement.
{"formula": "Pd15Zn4Bi", "space_group": "P4/mmm", "property": "electric field gradients and quadrupole couplings", "method": {"name": "r²SCAN", "program": "our DFT code", "known_error": "In our tests on 74 crystals, 83 quadrupole couplings of various elements lay typically 10% from the measured ones, and within 25% four times in five, though small ones can be far off."}, "notes": ["The gradients are for atoms at rest. Vzz is the tensor's principal value of largest size. A coupling is the size of eQVzz/h, for the isotope's tabulated quadrupole moment Q (Stone, IAEA, INDC(NDS)-0833, 2021, and for Bi arXiv:2503.19488). A site's number counts its element's sites in the structure's order. The gradients are calculated with harder PAW data than usual, which can change the gradients at elements other than Bi by about a tenth.", "Spin–orbit coupling is left out, which can move the gradients at and beside Bi. In our tests it moved some heavy elements' by next to nothing, and Bi's in Bi₂Se₃ by over half."], "caution": "Some of these results are doubtful; see the notes after them.", "values": {"sites": {"Pd1": {"Vzz_1e21_V_per_m2": -8.49, "asymmetry": 0.0, "isotope": "105Pd", "quadrupole_coupling_size_MHz": 135, "highest_NQR_line_MHz": 40.6}, "Pd2": {"Vzz_1e21_V_per_m2": 3.38, "asymmetry": 0.16, "isotope": "105Pd", "quadrupole_coupling_size_MHz": 54.0, "highest_NQR_line_MHz": 16.1}, "Pd3": {"Vzz_1e21_V_per_m2": -1.46, "asymmetry": 0.0, "isotope": "105Pd", "quadrupole_coupling_size_MHz": 23.3, "highest_NQR_line_MHz": 6.98}, "Pd4": {"Vzz_1e21_V_per_m2": 1.01, "asymmetry": 0.0, "isotope": "105Pd", "quadrupole_coupling_size_MHz": 16.2, "highest_NQR_line_MHz": 4.85}, "Pd5": {"Vzz_1e21_V_per_m2": -5.41, "asymmetry": 0.14, "isotope": "105Pd", "quadrupole_coupling_size_MHz": 86.3, "highest_NQR_line_MHz": 25.8}, "Pd6": {"Vzz_1e21_V_per_m2": 2.23, "asymmetry": 0.42, "isotope": "105Pd", "quadrupole_coupling_size_MHz": 35.5, "highest_NQR_line_MHz": 10.3}, "Zn1": {"Vzz_1e21_V_per_m2": 0.01}, "Zn2": {"Vzz_1e21_V_per_m2": -0.1, "asymmetry": 0.0, "isotope": "67Zn", "quadrupole_coupling_size_MHz": 0.296, "highest_NQR_line_MHz": 0.089}, "Bi": {"Vzz_1e21_V_per_m2": 7.58, "asymmetry": 0.0, "Vzz_axis": "along c", "isotope": "209Bi", "quadrupole_coupling_size_MHz": 77.4, "highest_NQR_line_MHz": 12.9}}}, "structure": {"cell": {"a": 3.976, "c": 19.068}, "sites": [["Pd", "1a", 0, 0, 0], ["Pd", "2e", 0, 0.5, 0.5], ["Pd", "2g", 0, 0, 0.2091], ["Pd", "2g", 0, 0, 0.4036], ["Pd", "4i", 0, 0.5, 0.1114], ["Pd", "4i", 0, 0.5, 0.3069], ["Zn", "2h", 0.5, 0.5, 0.21], ["Zn", "2h", 0.5, 0.5, 0.4028], ["Bi", "1c", 0.5, 0.5, 0]], "relaxed_in": "r²SCAN", "starting_structure": "a calculated one from the Alexandria database"}, "ground_state": {"method": "r²SCAN", "program": "our DFT code", "energy_above_hull_meV_per_atom": 46, "magnetic_order": "none"}, "notes_on_the_results": {"notes": ["By Löwdin's projections, Bi's p orbital along the axis of Vzz holds 1.00 electrons, and the two across it 1.00 each on average. These counts move charge from anions to cations, so they compare only between sites with like neighbours, and to about 0.03 electron. In our tests an imbalance of under 0.2 electron followed the gradient poorly.", "The gradient at Pd1, Pd2, Pd3, Pd4, Pd5 and Pd6 is what is left of large parts that cancel. In our repeats of gradients over 0.3 × 10²¹ V/m² that passed our other checks, our DFT code's and VASP's sizes differed by over a quarter at 3 of 36 sites of Pd and 12 of 55 of Pt.", "At Pd1, Pd2, Pd3, Pd4, Pd5, Pd6, Zn1 and Zn2, a coarser mesh of k-points may change the gradient by up to a quarter, or by 0.04 × 10²¹ V/m² where it is small.", "At Zn1 the asymmetry comes out as 0.00, and 67Zn's coupling and highest NQR line as 0.041 and 0.012 MHz. Only Vzz is given as a value, and it shows only that the gradient is near zero, since in a metal so small a one may be mostly the k-mesh's noise."]}, "run_times": {"this_property": ["Our DFT code, r²SCAN single point with electric field gradients, 2 runs (20 atoms, 800 eV cutoff): 32 s (324 k-points) and 2.5 min (676 k-points) on 16 vCPUs.", "Our DFT code, r²SCAN single point (20 atoms, 864 k-points): 70 s on 16 vCPUs (Intel Xeon).", "Together these used 67 vCPU-minutes."]}}